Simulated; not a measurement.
{"material": "AlN/In₀.₁₈₇₅Ga₀.₈₁₂₅N on GaN(0001)", "family": "junctions of wurtzite nitrides and oxides", "design": {"substrate": "GaN", "face": "0001", "first": "AlN", "second": "In0.1875Ga0.8125N"}, "junction": "AlN/In₀.₁₈₇₅Ga₀.₈₁₂₅N on GaN(0001)", "substrate": "GaN", "face": "0001", "method": "VASP 6.6.1, with our DFT code for larger cells. Each layer is strained to the substrate's lattice and relaxed in r²SCAN+rVV10. Its band edges are HSE06's, plus the shift that spin–orbit coupling gives the valence edge in r²SCAN. In the second layer, the runs without and with the coupling were repeated with a tighter solver, and the shift is from those. A superlattice of the two, relaxed in r²SCAN, lines them up. An alloy's conduction edge is the centre of its lowest unfolded valley. For the second layer, our DFT code then relaxed the small cell and several random ones of 256 atoms in r²SCAN+rVV10, under the same strain, and calculated their levels in HSE06. The random cells' mean edges take the place of the small cell's. They are lined up with that cell by the mean potential at their atoms. The two programs' energies are matched at the small cell's highest filled and lowest empty levels, and our DFT code's unfolded weights are scaled to match VASP's in the small cell. The superlattice, the spin–orbit shift and the structures that are shown are the small cell's.", "check_against_measurements": {"summary": "Against ten measured wurtzite junctions, all with GaN or ZnO as one side, changes in the barrier for holes were worse than predicting none. That comes from ScAlN on GaN, which missed a second-hand value (Jin et al., 2020, as quoted by Lonergan et al., 2026) by 0.79 eV. Our DFT code gives the same barrier within 0.01, and the cause is unchecked. Scandium was left out of these rules after that was seen. The other nine missed by 0.07 on average, where their measured barriers average only 0.11 and none is over 0.25, so they miss the bar too. Of four barriers for electrons, two came out at about half the measured value, and one at over twice it. Larger barriers are unchecked, and the gaps weren't scored.", "properties": {"barrier for electrons": {"bar": "missed, with only four measured junctions against the six needed, which were 0.18 eV off on barriers that average 0.33", "least_change_taken_as_resolved": "0.35 eV"}, "barrier for holes": {"bar": "missed, with an error in a change of 0.25 eV, or 0.09 without one junction with scandium, where predicting no change has 0.17 and the bar is half of that", "least_change_taken_as_resolved": "0.35 eV"}}, "failed": {"barrier for holes, counting one junction with scandium, which was then left out of the family": "an error in a change of 0.25 eV, against a bar of 0.09 and 0.17 for predicting no change"}}, "limits": "The atoms are at rest and the interfaces abrupt. Each layer is taken as coherent and uniform, whether or not it could be grown so. This method's gaps are mostly too small, by up to about 0.3 eV in cubic III–V compounds, 0.5 in cubic II–VI ones and 0.9 in ZnO, so it can close a narrow gap that is really open. On this polar face the layers' polarisation gives them fields. The barriers are the steps at the interfaces, without those. In the second layer, the small cell lines indium up in a chain, which tends to lift and split its top valence levels. That is why the edges are from larger cells. The splitting and the structures that are shown, the superlattice's too, have the chain, and aren't the random alloy's. The random cells' standard errors are only from the scatter between them, and their edges aren't known to have converged with their size. The line-up is the mean over two cuts of the alloy's cell, of which the first is shown. The check against measurements was made without the larger cells or the tighter solver, so it doesn't test those steps.", "definition": "A barrier is the step in energy that a carrier meets in passing from the first layer into the second, as the mean of the superlattice's two interfaces. For electrons it is the second layer's conduction edge less the first's, and for holes the first layer's valence edge less the second's.", "barriers_eV": {"HSE06": {"electrons": -1.892, "holes": -0.673}, "HSE06 with spin–orbit coupling": {"electrons": -1.892, "holes": -0.671}}, "alignment_as_calculated": "of type I, with both carriers in the second layer", "fields_along_0001_in_the_superlattices_layers_MV_per_cm": [9.4, -7.1], "first_layer": {"material": "AlN", "cell": "four atoms", "unstrained_a_by_Vegards_law_A": 3.102, "mean_strain_in_plane_percent": 2.58, "strain_along_growth_axis_percent": -1.56, "mean_tensile_stress_in_plane_GPa": 11.5, "mean_bond_lengths_A": {"Al–N": 1.913}, "band_gap_eV": {"HSE06": 5.08, "HSE06 with spin–orbit coupling": 5.08}, "HSE06_valleys_above_conduction_edge_eV": {"Γ": [0.0], "U": [1.04, 1.04, 1.04], "K": [1.26], "M": [1.55, 1.55, 1.55]}, "r2SCAN_splitting_of_top_two_valence_bands_eV": 0.531, "structure_before_relaxing": {"cell_A": [[3.182, 0.0, 0.0], [-1.591, 2.756, 0.0], [0.0, 0.0, 4.895]], "symbols": ["Al", "N", "Al", "N"], "positions_A": [[0.0, 1.837, 1.224], [0.0, 1.837, 3.059], [1.591, 0.919, 3.671], [1.591, 0.919, 0.612]]}, "structure_after_relaxing": {"cell_A": [[3.182, 0.0, 0.0], [-1.591, 2.756, 0.0], [0.0, 0.0, 4.892]], "symbols": ["Al", "N", "Al", "N"], "positions_A": [[0.0, 1.837, 1.189], [-0.0, 1.837, 3.092], [1.591, 0.919, 3.635], [1.591, 0.919, 0.646]]}}, "second_layer": {"material": "In0.1875Ga0.8125N", "cell": "one special quasirandom structure of 32 atoms, and 6 random cells of 256 for its edges", "unstrained_a_by_Vegards_law_A": 3.25, "mean_strain_in_plane_percent": -2.09, "strain_along_growth_axis_percent": 1.33, "mean_tensile_stress_in_plane_GPa": -8.6, "mean_bond_lengths_A": {"Ga–N": 1.942, "In–N": 2.092}, "band_gap_eV": {"HSE06": 2.516, "HSE06 with spin–orbit coupling": 2.517}, "standard_errors_of_the_random_cells_mean_eV": {"valence_edge": 0.007, "conduction_edge": 0.005, "gap": 0.012}, "small_cells_HSE06_valleys_above_its_own_conduction_edge_eV": {"Γ": [0.0], "U": [2.42, 2.39, 2.42], "K": [3.28], "M": [3.66, 3.71, 3.66]}, "small_cells_r2SCAN_splitting_of_top_two_valence_bands_by_strain_and_its_low_symmetry_eV": 0.085, "small_cells_own_highest_level_above_the_valence_edge_eV": 0.098, "structure_before_relaxing": {"cell_A": [[6.364, 0.0, 0.0], [-3.182, 5.511, 0.0], [0.0, 0.0, 10.697]], "symbols": ["In", "N", "Ga", "N", "Ga", "N", "Ga", "N", "Ga", "N", "Ga", "N", "Ga", "N", "Ga", "N", "In", "N", "Ga", "N", "Ga", "N", "Ga", "N", "Ga", "N", "In", "N", "Ga", "N", "Ga", "N"], "positions_A": [[0.0, 1.837, 1.337], [0.0, 1.837, 3.343], [1.591, 0.919, 4.011], [1.591, 0.919, 0.669], [0.0, 1.837, 6.686], [0.0, 1.837, 8.691], [1.591, 0.919, 9.36], [1.591, 0.919, 6.017], [-1.591, 4.593, 1.337], [-1.591, 4.593, 3.343], [0.0, 3.674, 4.011], [0.0, 3.674, 0.669], [-1.591, 4.593, 6.686], [-1.591, 4.593, 8.691], [0.0, 3.674, 9.36], [0.0, 3.674, 6.017], [3.182, 1.837, 1.337], [3.182, 1.837, 3.343], [4.773, 0.919, 4.011], [4.773, 0.919, 0.669], [3.182, 1.837, 6.686], [3.182, 1.837, 8.691], [4.773, 0.919, 9.36], [4.773, 0.919, 6.017], [1.591, 4.593, 1.337], [1.591, 4.593, 3.343], [3.182, 3.674, 4.011], [3.182, 3.674, 0.669], [1.591, 4.593, 6.686], [1.591, 4.593, 8.691], [3.182, 3.674, 9.36], [3.182, 3.674, 6.017]]}, "structure_after_relaxing": {"cell_A": [[6.364, 0.0, 0.0], [-3.182, 5.511, 0.0], [0.0, 0.0, 10.703]], "symbols": ["In", "N", "Ga", "N", "Ga", "N", "Ga", "N", "Ga", "N", "Ga", "N", "Ga", "N", "Ga", "N", "In", "N", "Ga", "N", "Ga", "N", "Ga", "N", "Ga", "N", "In", "N", "Ga", "N", "Ga", "N"], "positions_A": [[0.0, 1.831, 1.398], [0.0, 1.836, 3.53], [1.601, 0.894, 4.103], [1.576, 0.82, 0.508], [0.0, 1.843, 6.684], [0.0, 1.848, 8.648], [1.583, 0.909, 9.303], [1.594, 0.901, 6.061], [-1.578, 4.608, 1.277], [-1.497, 4.659, 3.253], [-0.0, 3.713, 4.037], [0.0, 3.76, 0.583], [-1.575, 4.587, 6.746], [-1.583, 4.582, 8.679], [-0.0, 3.677, 9.344], [-0.0, 3.688, 6.012], [3.182, 1.819, 1.348], [3.182, 1.734, 3.46], [4.763, 0.894, 4.103], [4.788, 0.82, 0.508], [3.182, 1.821, 6.741], [3.182, 1.839, 8.692], [4.781, 0.909, 9.303], [4.77, 0.901, 6.061], [1.578, 4.608, 1.277], [1.497, 4.659, 3.253], [3.182, 3.716, 4.077], [3.182, 3.776, 0.601], [1.575, 4.587, 6.746], [1.583, 4.582, 8.679], [3.182, 3.687, 9.339], [3.182, 3.674, 6.189]]}}, "superlattice_before_relaxing": {"cell_A": [[6.364, 0.0, 0.0], [-3.182, 5.511, 0.0], [0.0, 0.0, 30.731]], "symbols": ["Al", "N", "Al", "N", "Al", "N", "Al", "N", "Al", "N", "Al", "N", "Al", "N", "Al", "N", "Al", "N", "Al", "N", "Al", "N", "Al", "N", "Al", "N", "Al", "N", "Al", "N", "Al", "N", "Al", "N", "Al", "N", "Al", "N", "Al", "N", "Al", "N", "Al", "N", "Al", "N", "Al", "N", "In", "N", "Ga", "N", "Ga", "N", "Ga", "N", "Ga", "N", "Ga", "N", "Ga", "N", "Ga", "N", "In", "N", "Ga", "N", "Ga", "N", "Ga", "N", "Ga", "N", "In", "N", "Ga", "N", "Ga", "N", "In", "N", "Ga", "N", "Ga", "N", "Ga", "N", "In", "N", "Ga", "N", "Ga", "N", "In", "N"], "positions_A": [[0.0, 1.837, 1.189], [0.0, 1.837, 3.092], [1.591, 0.919, 3.635], [1.591, 0.919, 0.646], [0.0, 1.837, 6.081], [0.0, 1.837, 7.984], [1.591, 0.919, 8.528], [1.591, 0.919, 5.538], [0.0, 1.837, 10.974], [0.0, 1.837, 12.877], [1.591, 0.919, 13.42], [1.591, 0.919, 10.431], [-1.591, 4.593, 1.189], [-1.591, 4.593, 3.092], [0.0, 3.674, 3.635], [0.0, 3.674, 0.646], [-1.591, 4.593, 6.081], [-1.591, 4.593, 7.984], [0.0, 3.674, 8.528], [0.0, 3.674, 5.538], [-1.591, 4.593, 10.974], [-1.591, 4.593, 12.877], [0.0, 3.674, 13.42], [0.0, 3.674, 10.431], [3.182, 1.837, 1.189], [3.182, 1.837, 3.092], [4.773, 0.919, 3.635], [4.773, 0.919, 0.646], [3.182, 1.837, 6.081], [3.182, 1.837, 7.984], [4.773, 0.919, 8.528], [4.773, 0.919, 5.538], [3.182, 1.837, 10.974], [3.182, 1.837, 12.877], [4.773, 0.919, 13.42], [4.773, 0.919, 10.431], [1.591, 4.593, 1.189], [1.591, 4.593, 3.092], [3.182, 3.674, 3.635], [3.182, 3.674, 0.646], [1.591, 4.593, 6.081], [1.591, 4.593, 7.984], [3.182, 3.674, 8.528], [3.182, 3.674, 5.538], [1.591, 4.593, 10.974], [1.591, 4.593, 12.877], [3.182, 3.674, 13.42], [3.182, 3.674, 10.431], [0.0, 1.831, 16.075], [0.0, 1.836, 18.207], [1.601, 0.894, 18.78], [1.576, 0.82, 15.185], [0.0, 1.843, 21.362], [0.0, 1.848, 23.325], [1.583, 0.909, 23.98], [1.594, 0.901, 20.738], [-1.578, 4.608, 15.954], [-1.497, 4.659, 17.93], [-0.0, 3.713, 18.714], [0.0, 3.76, 15.26], [-1.575, 4.587, 21.423], [-1.583, 4.582, 23.356], [-0.0, 3.677, 24.021], [0.0, 3.688, 20.689], [3.182, 1.819, 16.025], [3.182, 1.734, 18.137], [4.763, 0.894, 18.78], [4.788, 0.82, 15.185], [3.182, 1.821, 21.418], [3.182, 1.839, 23.37], [4.781, 0.909, 23.98], [4.77, 0.901, 20.738], [1.578, 4.608, 15.954], [1.497, 4.659, 17.93], [3.182, 3.716, 18.754], [3.182, 3.776, 15.278], [1.575, 4.587, 21.423], [1.583, 4.582, 23.356], [3.182, 3.687, 24.016], [3.182, 3.674, 20.866], [0.0, 1.831, 26.778], [0.0, 1.836, 28.91], [1.601, 0.894, 29.483], [1.576, 0.82, 25.888], [-1.578, 4.608, 26.657], [-1.497, 4.659, 28.633], [-0.0, 3.713, 29.417], [0.0, 3.76, 25.963], [3.182, 1.819, 26.728], [3.182, 1.734, 28.839], [4.763, 0.894, 29.483], [4.788, 0.82, 25.888], [1.578, 4.608, 26.657], [1.497, 4.659, 28.633], [3.182, 3.716, 29.457], [3.182, 3.776, 25.981]]}, "superlattice_after_relaxing": {"cell_A": [[6.364, 0.0, 0.0], [-3.182, 5.511, 0.0], [0.0, 0.0, 30.731]], "symbols": ["Al", "N", "Al", "N", "Al", "N", "Al", "N", "Al", "N", "Al", "N", "Al", "N", "Al", "N", "Al", "N", "Al", "N", "Al", "N", "Al", "N", "Al", "N", "Al", "N", "Al", "N", "Al", "N", "Al", "N", "Al", "N", "Al", "N", "Al", "N", "Al", "N", "Al", "N", "Al", "N", "Al", "N", "In", "N", "Ga", "N", "Ga", "N", "Ga", "N", "Ga", "N", "Ga", "N", "Ga", "N", "Ga", "N", "In", "N", "Ga", "N", "Ga", "N", "Ga", "N", "Ga", "N", "In", "N", "Ga", "N", "Ga", "N", "In", "N", "Ga", "N", "Ga", "N", "Ga", "N", "In", "N", "Ga", "N", "Ga", "N", "In", "N"], "positions_A": [[-0.0, 1.837, 1.18], [-0.0, 1.839, 3.075], [1.589, 0.919, 3.661], [1.593, 0.901, 0.65], [-0.0, 1.834, 6.106], [-0.0, 1.834, 7.982], [1.592, 0.918, 8.539], [1.588, 0.919, 5.539], [-0.0, 1.843, 10.975], [-0.0, 1.848, 12.857], [1.587, 0.906, 13.393], [1.593, 0.919, 10.421], [-1.579, 4.593, 1.242], [-1.58, 4.593, 3.116], [-0.0, 3.668, 3.672], [-0.0, 3.689, 0.618], [-1.593, 4.591, 6.094], [-1.592, 4.593, 7.974], [-0.0, 3.674, 8.53], [-0.0, 3.668, 5.547], [-1.592, 4.587, 10.967], [-1.593, 4.583, 12.842], [-0.0, 3.687, 13.417], [-0.0, 3.675, 10.407], [3.182, 1.82, 1.224], [3.182, 1.824, 3.104], [4.775, 0.919, 3.661], [4.771, 0.901, 0.65], [3.182, 1.836, 6.094], [3.182, 1.835, 7.973], [4.771, 0.918, 8.539], [4.776, 0.919, 5.539], [3.182, 1.844, 10.983], [3.182, 1.85, 12.87], [4.777, 0.906, 13.393], [4.771, 0.919, 10.421], [1.579, 4.593, 1.242], [1.58, 4.593, 3.116], [3.182, 3.67, 3.647], [3.182, 3.677, 0.778], [1.593, 4.591, 6.094], [1.592, 4.593, 7.974], [3.182, 3.672, 8.529], [3.182, 3.671, 5.532], [1.592, 4.587, 10.967], [1.593, 4.583, 12.842], [3.182, 3.693, 13.434], [3.182, 3.673, 10.405], [0.0, 1.837, 16.099], [0.0, 1.837, 18.241], [1.6, 0.895, 18.794], [1.579, 0.818, 15.242], [0.0, 1.844, 21.356], [0.0, 1.849, 23.324], [1.583, 0.91, 23.951], [1.594, 0.902, 20.759], [-1.576, 4.609, 15.997], [-1.494, 4.659, 17.977], [0.0, 3.711, 18.734], [-0.0, 3.767, 15.304], [-1.575, 4.588, 21.416], [-1.583, 4.584, 23.354], [0.0, 3.678, 23.99], [0.0, 3.687, 20.713], [3.182, 1.821, 16.059], [3.182, 1.735, 18.177], [4.764, 0.895, 18.794], [4.785, 0.818, 15.242], [3.182, 1.822, 21.41], [3.182, 1.84, 23.369], [4.781, 0.91, 23.951], [4.771, 0.902, 20.759], [1.576, 4.609, 15.997], [1.494, 4.659, 17.977], [3.182, 3.717, 18.764], [3.182, 3.781, 15.336], [1.576, 4.588, 21.416], [1.583, 4.584, 23.354], [3.182, 3.688, 23.985], [3.182, 3.675, 20.884], [0.0, 1.835, 26.728], [0.0, 1.839, 28.868], [1.6, 0.894, 29.415], [1.575, 0.821, 25.865], [-1.577, 4.609, 26.609], [-1.493, 4.66, 28.59], [0.0, 3.715, 29.361], [-0.0, 3.763, 25.938], [3.182, 1.821, 26.674], [3.182, 1.735, 28.795], [4.764, 0.894, 29.415], [4.789, 0.821, 25.865], [1.577, 4.609, 26.609], [1.493, 4.66, 28.59], [3.182, 3.72, 29.376], [3.182, 3.779, 25.96]]}, "run_times": ["r²SCAN+rVV10 relaxation of the 32-atom cell in our DFT code (32 atoms): 26 s on 16 vCPUs (AMD EPYC).", "HSE06 levels of the 32-atom cell in our DFT code (32 atoms): 38 s on 16 vCPUs (AMD EPYC).", "r²SCAN+rVV10 relaxation of a random cell of 256 atoms in our DFT code, 6 runs (256 atoms): 182 to 248 s each on 32 vCPUs (AMD EPYC, Intel Xeon).", "HSE06 levels of a random cell of 256 atoms in our DFT code, 6 runs (256 atoms): 16 to 20 s each on one H200."]}